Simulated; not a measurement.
{"material": "amorphous SiO₂/largely crystalline HfO₂ with an oxide layer of 50% La and 50% Lu, at 10.9×10¹⁴ cations/cm²", "family": "thinner and thicker dipole layers between amorphous silica and largely crystalline hafnia", "design": {"dopant": "La", "codopant": "Lu", "share": 50, "cations": 12}, "added_cations_1e14_per_cm2": {"La": 5.44, "Lu": 5.44}, "method": "Learned potentials made this structure. NEP89 quenched the two films, and PET-MAD relaxed them, and then, with every mass set to 25 u, melted the middle of the stack at 5000 K, held it at 3200 K for 4.5 ps, cooled it to 1400 K in 9 ps and then to 100 K, and relaxed it. r²SCAN at 500 eV (PAW, Γ point, dipole correction) then relaxed it for up to 12 steps, towards 0.12 eV/Å. Atoms tagged 0 stayed where the potentials put them, and those tagged 2 moved as one body. The undoped stacks' and crystalline oxides' values were calculated beforehand in the DFT code, with the same PAW files. A threshold shift is the vacuum step of a blank, which is the same stack with a layer of HfO₂, less this stack's. The blank's layer has as many cations as this one. What HSE06 adds to the blank is taken from a blank with eight. No cell was tested for whether bonds still join the silica to the hafnia.", "check_against_measurements": "At this dose the method failed its check. With La, Al and Y, mean shifts from the blank were 0.37 V off, where predicting no shift gives 0.29, though the three came out in the measured order. From the stack with no layer, which wasn't the check's zero, they were 0.20 V off. The measured values were interpolated or scaled from other doses, and the other elements and quantities are unchecked at this one. Measured with La alone, in other stacks: −55 mV for each 10¹⁴/cm² (Suarez-Segovia et al., IEEE Electron Device Letters), and −0.35 V from a cap of unknown dose (Sato et al., VLSI Symposium 2008). No measured shift was compared for Lu.", "limits": "There is no silicon channel, gate metal or fixed charge, and the layer was put at the interface by hand. The potentials have no explicit long-range electrostatics. PET-MAD's energies favour large dipoles more than r²SCAN's do, so it probably exaggerates differences between layers. The slab's free faces can set its gap. The melt's height is fixed by an assumed volume for each oxide, which the added thickness mostly repeats.", "note": "This is one small glass. Its step scatters from glass to glass by 0.6 to 1.2 V, depending on the layer, so only the mean of many is a prediction. A state's shares are as the DFT code divides it among the atoms, and another division would give other shares.", "zero_of_the_shifts": "The blank only adds HfO₂ to HfO₂, which should shift nothing, yet its vacuum step lies 0.41 ± 0.05 V from that of the stack with no layer, for an unknown cause. So the zero of these shifts is unsure by about that much, and those from the blank were mostly more negative than the measured ones.", "threshold_shift_of_all_cells_V": {"mean": -0.626, "standard_error": 0.07, "cells": 127, "mean_from_the_stack_with_no_layer": -0.213}, "r2SCAN": {"vacuum_step_hafnia_less_silica_eV": 1.166, "slab_gap_eV": 2.867, "highest_filled_state_shares": {"Si": 0.0, "O": 0.96, "Hf": 0.04, "La": 0.0, "Lu": 0.0}, "lowest_empty_state_shares": {"Si": 0.14, "O": 0.68, "Hf": 0.0, "La": 0.08, "Lu": 0.09}, "threshold_shift_V": -2.681, "largest_force_left_eV_per_angstrom": 0.396, "dopants": {"La": {"effective_coordination_number": 5.26, "oxygen_bond_angstrom": 2.401, "share_of_its_oxygens_on_Si": 0.45, "share_of_its_oxygens_on_Hf": 0.41}, "Lu": {"effective_coordination_number": 5.12, "oxygen_bond_angstrom": 2.218, "share_of_its_oxygens_on_Si": 0.54, "share_of_its_oxygens_on_Hf": 0.31}}, "Si_O_Si_bridges": 40, "oxygens_on_one_Si": 16, "O_O_bonds": 0}, "structure_from_the_learned_potentials": {"cell_angstrom": [10.5, 10.5, 31.0], "elements": "Si Si O O O Si O Si Si O O Si O O Si O O O O O O Si O O Si Si Si Si O O O Si O O O O Si O Si O O O O O Si O O O Si O O Si O Si O O Si O O O Si O Si O O O O O Si O Si O Hf O Hf O O O O O O O O O Hf Hf Hf Hf O O O O O O O Hf Hf Hf O O O O O Hf Hf O O O O Hf O Hf O O O Hf O Hf Hf O Hf O O Hf O O O O Hf Hf Hf O Hf O O O O O Hf O Hf O O O La O O Lu La O O O O O O O O Lu O O La Lu O O Lu La La La O Lu O O O Lu", "tags": "110100111011100001001011010000100110001000000011011111000101111100111011111111111121212121222112112221222221222212122122121212212121112121111222111111111111111111111111111111", "positions_angstrom": [[0.838, 8.546, 11.971], [5.706, 7.512, 9.635], [6.332, 1.3, 5.33], [5.451, 2.555, 12.972], [5.314, 8.679, 8.538], [4.929, 1.329, 6.184], [4.115, 1.335, 14.908], [8.371, 4.538, 10.666], [2.958, 0.177, 11.008], [9.841, 3.925, 7.058], [7.604, 5.783, 11.449], [1.956, 8.113, 14.807], [9.94, 5.085, 10.563], [1.359, 10.039, 5.577], [8.41, 9.022, 7.524], [3.289, 8.158, 5.757], [5.456, 6.79, 6.554], [8.01, 3.377, 11.752], [3.045, 9.826, 7.77], [9.927, 9.384, 7.095], [4.432, 6.57, 10.148], [8.284, 3.799, 7.519], [2.826, 2.702, 12.91], [7.99, 0.153, 11.309], [10.483, 0.13, 6.222], [4.797, 6.759, 14.526], [7.74, 1.018, 6.105], [6.879, 6.454, 7.248], [4.402, 2.863, 6.264], [0.426, 1.409, 7.092], [2.21, 1.357, 10.265], [3.821, 6.833, 6.536], [3.861, 0.31, 5.494], [9.049, 0.987, 14.982], [0.39, 2.247, 11.754], [8.003, 7.577, 6.919], [0.567, 2.962, 7.484], [3.082, 6.84, 8.015], [0.633, 1.781, 10.208], [7.867, 2.301, 7.091], [8.279, 9.181, 9.116], [9.19, 0.723, 5.351], [6.716, 6.516, 8.867], [3.444, 5.372, 5.91], [4.472, 10.071, 8.543], [1.948, 3.514, 6.909], [1.097, 8.805, 13.536], [4.256, 10.297, 10.139], [2.856, 9.693, 6.14], [1.051, 6.94, 15.411], [8.974, 1.652, 17.405], [3.38, 5.772, 9.186], [6.218, 8.255, 10.947], [1.255, 3.053, 12.901], [8.104, 3.951, 9.111], [0.556, 2.949, 9.102], [3.469, 4.04, 6.859], [10.203, 0.505, 9.861], [7.447, 10.14, 6.886], [1.31, 1.018, 18.049], [8.608, 0.359, 16.422], [2.012, 9.376, 11.186], [0.893, 5.481, 11.095], [1.137, 4.638, 12.477], [3.98, 4.497, 8.365], [5.157, 0.792, 7.718], [2.092, 5.289, 10.033], [9.541, 9.576, 16.776], [4.089, 1.782, 13.372], [7.414, 4.981, 6.823], [9.031, 9.978, 10.355], [9.816, 8.881, 11.415], [7.66, 4.248, 21.317], [4.014, 5.151, 17.885], [7.704, 9.926, 21.75], [1.489, 0.94, 20.915], [9.386, 0.429, 21.364], [9.386, 8.493, 22.018], [9.919, 4.18, 16.579], [2.351, 9.132, 15.985], [6.334, 0.422, 20.378], [0.674, 6.576, 20.698], [2.367, 9.582, 25.661], [3.886, 2.244, 20.273], [2.364, 2.898, 24.136], [2.746, 0.725, 19.382], [5.864, 8.147, 24.141], [2.514, 7.528, 20.326], [4.115, 6.744, 23.655], [5.936, 3.331, 22.082], [9.366, 9.578, 25.666], [7.614, 9.266, 23.848], [2.364, 1.522, 25.608], [9.177, 5.596, 21.693], [6.103, 2.74, 17.468], [4.117, 0.233, 25.233], [5.662, 5.944, 18.832], [2.066, 4.985, 18.549], [2.365, 6.772, 25.611], [0.615, 9.265, 23.845], [0.618, 6.744, 23.654], [0.862, 9.049, 19.803], [0.615, 4.015, 23.843], [5.865, 2.899, 24.136], [7.616, 0.231, 25.234], [2.362, 4.33, 25.662], [7.613, 6.746, 23.655], [2.843, 5.284, 20.45], [4.114, 1.494, 23.652], [7.615, 5.482, 25.234], [0.617, 1.494, 23.65], [9.365, 2.898, 24.135], [5.992, 8.751, 22.02], [5.866, 4.327, 25.665], [3.557, 9.381, 19.604], [4.114, 5.482, 25.236], [7.616, 1.494, 23.651], [9.104, 7.162, 20.345], [0.616, 5.481, 25.233], [9.365, 6.769, 25.608], [0.628, 9.829, 21.688], [4.115, 4.016, 23.848], [6.942, 5.567, 17.299], [9.365, 8.148, 24.14], [0.613, 3.993, 19.691], [4.118, 9.268, 23.844], [9.365, 1.518, 25.604], [4.578, 7.092, 20.262], [2.366, 8.148, 24.138], [5.548, 8.879, 20.064], [0.616, 0.233, 25.232], [7.381, 5.946, 20.093], [4.025, 3.878, 21.445], [5.442, 4.203, 19.88], [5.864, 9.576, 25.67], [3.388, 7.597, 14.012], [9.366, 4.328, 25.663], [7.084, 10.282, 16.459], [5.804, 2.158, 19.375], [2.224, 8.53, 22.031], [0.562, 4.737, 21.606], [5.866, 1.516, 25.603], [7.616, 4.016, 23.846], [5.862, 6.767, 25.611], [7.683, 1.387, 13.186], [2.084, 3.58, 17.063], [5.71, 6.886, 13.142], [0.456, 2.317, 16.429], [9.936, 1.933, 19.786], [9.514, 7.251, 18.34], [6.47, 9.554, 13.347], [1.006, 6.992, 11.638], [9.466, 3.222, 21.885], [7.648, 3.912, 14.67], [7.751, 2.958, 19.767], [2.003, 6.952, 18.349], [7.747, 8.758, 20.107], [7.856, 3.715, 16.827], [4.715, 5.154, 14.635], [8.472, 6.979, 14.321], [10.041, 5.315, 14.657], [4.87, 8.827, 12.45], [5.91, 8.046, 18.24], [5.388, 7.684, 15.668], [0.653, 8.525, 17.722], [4.733, 9.902, 16.487], [7.759, 7.76, 16.738], [4.266, 3.471, 16.312], [0.621, 2.954, 14.342], [7.726, 7.817, 12.583], [3.719, 0.385, 12.457], [4.418, 0.976, 18.128], [2.202, 3.451, 22.108], [6.476, 4.597, 13.101]]}, "structure_after_r2SCAN": {"cell_angstrom": [10.5, 10.5, 31.0], "elements": "Si Si O O O Si O Si Si O O Si O O Si O O O O O O Si O O Si Si Si Si O O O Si O O O O Si O Si O O O O O Si O O O Si O O Si O Si O O Si O O O Si O Si O O O O O Si O Si O Hf O Hf O O O O O O O O O Hf Hf Hf Hf O O O O O O O Hf Hf Hf O O O O O Hf Hf O O O O Hf O Hf O O O Hf O Hf Hf O Hf O O Hf O O O O Hf Hf Hf O Hf O O O O O Hf O Hf O O O La O O Lu La O O O O O O O O Lu O O La Lu O O Lu La La La O Lu O O O Lu", "tags": "110100111011100001001011010000100110001000000011011111000101111100111011111111111121212121222112112221222221222212122122121212212121112121111222111111111111111111111111111111", "positions_angstrom": [[0.683, 8.61, 11.891], [5.71, 7.514, 9.631], [6.332, 1.3, 5.33], [5.366, 2.575, 12.88], [5.314, 8.679, 8.538], [4.929, 1.329, 6.184], [3.873, 1.482, 14.824], [8.366, 4.554, 10.655], [2.88, 0.196, 10.982], [9.841, 3.925, 7.058], [7.619, 5.827, 11.395], [1.868, 7.99, 14.598], [9.919, 5.085, 10.433], [1.359, 10.039, 5.577], [8.41, 9.022, 7.524], [3.289, 8.158, 5.757], [5.456, 6.79, 6.554], [7.989, 3.429, 11.755], [3.045, 9.826, 7.77], [9.927, 9.384, 7.095], [4.448, 6.562, 10.132], [8.284, 3.799, 7.519], [2.768, 2.824, 12.732], [7.905, 0.476, 11.075], [10.483, 0.13, 6.222], [4.649, 6.834, 14.259], [7.74, 1.018, 6.105], [6.879, 6.454, 7.248], [4.402, 2.863, 6.264], [0.426, 1.409, 7.092], [2.198, 1.385, 10.198], [3.821, 6.833, 6.536], [3.861, 0.31, 5.494], [9.081, 1.159, 14.883], [0.35, 2.267, 11.718], [8.003, 7.577, 6.919], [0.567, 2.962, 7.484], [3.082, 6.84, 8.015], [0.612, 1.777, 10.192], [7.867, 2.301, 7.091], [8.279, 9.181, 9.116], [9.19, 0.723, 5.351], [6.716, 6.516, 8.867], [3.444, 5.372, 5.91], [4.472, 10.071, 8.543], [1.948, 3.514, 6.909], [0.894, 8.755, 13.459], [4.19, 10.26, 10.134], [2.856, 9.693, 6.14], [1.194, 6.605, 15.007], [8.683, 1.686, 17.303], [3.379, 5.775, 9.19], [6.255, 8.317, 10.873], [1.196, 3.148, 12.829], [8.104, 3.951, 9.111], [0.556, 2.949, 9.102], [3.469, 4.04, 6.859], [10.215, 0.495, 9.79], [7.447, 10.14, 6.886], [1.131, 0.736, 17.644], [8.385, 0.477, 16.216], [1.862, 9.464, 11.149], [0.827, 5.545, 11.019], [1.034, 4.724, 12.403], [3.98, 4.497, 8.365], [5.157, 0.792, 7.718], [2.076, 5.325, 10.013], [9.239, 9.645, 16.526], [3.969, 1.882, 13.292], [7.414, 4.981, 6.823], [8.942, 10.104, 10.316], [9.638, 9.025, 11.442], [7.175, 4.572, 20.954], [3.62, 5.379, 17.632], [7.3, 10.076, 21.525], [1.1, 1.004, 20.549], [8.989, 0.632, 21.22], [8.959, 8.657, 21.778], [9.671, 4.185, 16.562], [2.157, 9.002, 15.803], [6.087, 0.732, 20.299], [0.334, 6.636, 20.476], [1.916, 9.703, 25.385], [3.484, 2.57, 19.861], [1.914, 3.019, 23.859], [2.44, 0.905, 19.115], [5.413, 8.268, 23.865], [2.143, 7.632, 20.126], [3.664, 6.865, 23.379], [5.53, 3.411, 21.759], [8.915, 9.7, 25.389], [7.164, 9.387, 23.572], [1.913, 1.643, 25.332], [8.725, 5.836, 21.365], [5.655, 2.854, 17.287], [3.666, 0.354, 24.956], [5.252, 6.222, 18.6], [1.661, 5.12, 18.369], [1.914, 6.894, 25.334], [0.164, 9.387, 23.569], [0.167, 6.866, 23.378], [0.102, 9.047, 19.676], [0.164, 4.137, 23.566], [5.414, 3.02, 23.859], [7.165, 0.353, 24.958], [1.912, 4.452, 25.386], [7.162, 6.867, 23.378], [2.589, 5.482, 20.144], [3.663, 1.616, 23.375], [7.165, 5.603, 24.958], [0.167, 1.615, 23.373], [8.914, 3.019, 23.859], [5.528, 8.999, 21.702], [5.416, 4.448, 25.388], [2.929, 9.5, 19.467], [3.664, 5.603, 24.96], [7.166, 1.615, 23.374], [8.82, 7.436, 20.022], [0.165, 5.603, 24.957], [8.915, 6.89, 25.332], [0.183, 9.962, 21.468], [3.665, 4.137, 23.571], [6.523, 5.709, 17.069], [8.914, 8.269, 23.863], [0.278, 4.103, 19.534], [3.667, 9.39, 23.568], [8.914, 1.639, 25.328], [4.239, 7.39, 19.992], [1.915, 8.27, 23.862], [5.097, 9.248, 19.755], [0.165, 0.354, 24.955], [7.018, 6.263, 19.741], [3.616, 4.077, 21.21], [5.165, 4.518, 19.72], [5.414, 9.697, 25.393], [3.293, 7.691, 13.676], [8.915, 4.45, 25.386], [6.848, 10.521, 15.998], [5.476, 2.351, 19.244], [1.768, 8.661, 21.786], [0.059, 4.888, 21.441], [5.415, 1.637, 25.326], [7.165, 4.137, 23.569], [5.412, 6.888, 25.334], [7.597, 1.415, 13.152], [1.839, 3.477, 17.112], [5.678, 6.94, 12.972], [0.204, 2.299, 16.293], [9.518, 2.117, 19.656], [9.21, 7.368, 18.012], [6.606, 9.622, 13.192], [0.818, 7.1, 11.395], [8.984, 3.439, 21.613], [7.458, 3.961, 14.639], [7.424, 3.327, 19.34], [1.593, 7.118, 18.16], [7.342, 8.982, 19.811], [7.526, 3.842, 16.916], [4.524, 5.235, 14.355], [8.383, 7.032, 14.302], [9.841, 5.271, 14.636], [4.93, 8.966, 12.368], [5.472, 8.35, 17.938], [5.192, 7.812, 15.373], [0.414, 8.843, 17.574], [4.497, 9.964, 16.274], [7.493, 7.88, 16.556], [3.92, 3.748, 16.11], [0.62, 3.035, 14.29], [7.738, 7.808, 12.524], [3.644, 0.445, 12.417], [4.443, 0.673, 18.272], [1.787, 3.639, 21.829], [6.374, 4.626, 13.041]]}, "run_times": ["melt and quench of 2 cells with the learned potential PET-MAD, 64 runs (174 atoms): 2,757 to 5,370 s each on 4 vCPUs (AMD EPYC, Intel Xeon).", "r²SCAN relaxation, 128 runs (174 atoms): 119 to 1,285 s each on 16 vCPUs (AMD EPYC, Intel Xeon).", "HSE06 single point, 3 runs (174 atoms): 583 to 1,109 s each on 16 vCPUs (AMD EPYC, Intel Xeon)."]}